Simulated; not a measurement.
{"formula": "La3Co2Zn3", "space_group": "Cmcm", "property": "Bader charges", "method": {"name": "r²SCAN, with Bader's analysis of the density", "program": "our DFT code", "known_error": "In our tests on over 100 crystals, our DFT code's and VASP's mean charges of an element differed by 0.01 e in the median, and by about 0.3 e at most, in perchlorates, where our DFT code's match a calculation with all the electrons."}, "notes": ["Sites are numbered by element in the order of the structure's list, and are given only where an element's atoms differ by 0.05 e or more.", "A Bader charge is not an oxidation state: in a salt it's usually smaller, and in an alloy it also counts how the atoms share the space.", "Our own script averages the atoms' charges, and gives any maximum of the density on a bond between two like atoms of a non-metal or metalloid to those atoms.", "Electrons between the atoms, as in an electride, count as an atom's unless the density has a maximum there.", "The remaining notes are on the crystal's structure and ground state.", "r²SCAN puts the magnetic metals Cr, Fe and Co too low in energy beside many of their compounds, so one that has been made can seem unstable, most of all where that element is among its competing phases.", "r²SCAN can give a metal moments that are too large, or that the real one lacks, and can choose the wrong order."], "values": {"mean_charges_e": {"La": 1.19, "Co": -0.78, "Zn": -0.66}, "charges_of_unlike_sites_e": {"La1": 1.12, "La2": 1.22, "Zn1": -0.94, "Zn2": -0.52}, "mean_basin_volumes_Å3": {"La": 24.7, "Co": 19.1, "Zn": 21.3}}, "structure": {"cell": {"a": 3.849, "b": 10.937, "c": 16.733}, "sites": [["La", "4c", 0, 0.1707, 0.25], ["La", "8f", 0, 0.451, 0.1047], ["Co", "8f", 0, 0.2581, 0.6168], ["Zn", "4c", 0, 0.8793, 0.25], ["Zn", "8f", 0, 0.1786, 0.0312]], "relaxed_in": "r²SCAN", "starting_structure": "a calculated one from the Alexandria database"}, "ground_state": {"method": "r²SCAN", "program": "our DFT code", "energy_above_hull_meV_per_atom": 97, "magnetic_order": "antiferromagnetic"}, "run_times": {"this_property": ["Our DFT code, r²SCAN single point with Bader charges (32 atoms, 144 k-points, spin-polarised): 2.2 min on 16 vCPUs (AMD EPYC)."]}}